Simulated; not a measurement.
{"formula": "SrAg(SeO3)2", "space_group": "C2/c", "property": "refractive index and optical absorption", "method": {"name": "r²SCAN by independent particles, moved to HSE06's gap, without excitons, local fields, phonons or spin–orbit coupling", "program": "dft", "known_error": "We have no test on magnets, and in our tests on 54 other crystals with direct gaps over 1.2 eV, it missed the refractive index measured below the gap by 3% on average."}, "notes": ["The onsets share the error of HSE06's gap. We have no test on such magnets, and in our tests on 44 magnetic insulators of 3d metals HSE06 missed the measured gap by 0.7 eV on average.", "The remaining notes are on the crystal's structure and ground state.", "r²SCAN can choose the wrong magnetic order, or give one to a crystal that really has none."], "caution": "Some of these results are doubtful; see the notes after them.", "values": {"refractive_index_at_long_wavelengths": 1.96, "electronic_permittivity": 3.82, "refractive_index_at_589_nm": 2.24, "refractive_index_at_589_nm_by_polarisation": {"at 21° from a": 1.77, "at 22° from c": 2.08, "along b": 2.76}, "birefringence_at_long_wavelengths": 0.395, "birefringence_at_589_nm": 0.988, "abbe_number": null, "onset_of_direct_absorption_at_1_per_μm_eV": 2.28, "onset_above_band_gap_eV": 0.04, "onset_of_direct_absorption_at_10_per_μm_eV": 2.28, "direct_absorption_at_589_nm_per_μm": 0, "efficiency_of_an_ideal_solar_cell_0.5_μm_thick_by_direct_absorption_percent": 7.8}, "structure": {"cell": {"a": 7.961, "b": 5.351, "c": 15.417, "beta": 90.88}, "sites": [["Ag", "4a", 0, 0, 0], ["Sr", "4e", 0, 0.0598, 0.25], ["Se", "8f", 0.1372, 0.4977, 0.1019], ["O", "8f", 0.0367, 0.2206, 0.614], ["O", "8f", 0.0336, 0.299, 0.4087], ["O", "8f", 0.1964, 0.4362, 0.204]], "relaxed_in": "r²SCAN", "starting_structure": "a calculated one from the Open Quantum Materials Database"}, "ground_state": {"method": "r²SCAN", "program": "dft", "energy_above_hull_meV_per_atom": 58, "magnetic_order": "antiferromagnetic"}, "notes_on_the_results": {"notes": ["Every transition is moved up by 1.32 eV, which makes the least direct gap 2.28 eV, as in HSE06. The band gap in HSE06 is 2.23 eV, and without phonons nothing is absorbed between the two.", "The transition across r²SCAN's least direct gap is weak: its Kane energy 2|p|²/m is 0.09 eV, as a mean over polarisations. Several states lie at each end, and the Kane energy is summed over those at one end. No transition at that point up to 3.0 eV higher has a mean Kane energy of 1 eV. But absorption is strong just above that gap, so the transition across the least direct gap doesn't describe the edge.", "Some polarisation reaches 1 per μm at 2.28 eV, but from 2.44 to 2.86 eV none does, and only at 3.59 eV do they all. The first polarisation lies along b and the last at 8° from a, 90° apart. In between, the strongest absorption falls back to 0.00 per μm, at 2.54 eV.", "Up to 9 eV, the mean ε₂, smoothed, has peaks of 3.2 at 4.0 eV and 3.4 at 7.6 eV.", "The mean index doesn't rise from 656 nm to 486, where it is 2.10 and 1.85, so it has no Abbe number.", "Sunlight (AM1.5G) offers 10.0 mA/cm² above the band gap of 2.23 eV, of which a film 500 nm thick on a mirror, with no reflection at its front, absorbs 4.4. With only the radiative loss of a perfect absorber with that gap, a film's efficiency would be 7.8%. That is as uncertain as the absorption near the edge.", "The shift exceeds the gap that it corrects, so the strength of the absorption near the edge is uncertain. Where that absorption is strong, the index is uncertain too, even at long wavelengths. In a magnet one shift for all transitions is crude, and those within an ion's own shell, which colour many such crystals, are missing. Local fields, which are strong in a molecule or a molecular ion, would lower the index most along its bonds, and can halve the birefringence.", "A weaker band lies below the main absorption, and the onset at 1 per μm may be either's.", "The remaining notes are on the crystal's structure and ground state.", "Without a U, the gap in r²SCAN of a compound with moments on an open d shell can be several times too narrow."]}, "run_times": {"this_property": ["HSE06 single point with band energies (40 atoms, 18 k-points, bands at 7 k-points, spin-polarised): 2.5 min on 32 vCPUs (AMD EPYC).", "r²SCAN single point with independent-particle optics, 2 runs (40 atoms, 64 k-points, spin-polarised): 90 s (1 k-point for the optics, 73 empty bands) and 82 min (153 empty bands) on 16 vCPUs (AMD EPYC).", "Together these used 24 vCPU-hours."]}}